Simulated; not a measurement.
{"formula": "ScInGa2", "space_group": "P4/mmm", "property": "orbital make-up of the electronic states", "method": {"name": "r²SCAN, with Löwdin's projections of the states", "program": "our DFT code", "known_error": "In our tests on 61 crystals, our DFT code and VASP agreed within 0.05 eV on a centre and 1 point on a share nine times in ten, but another choice of orbitals often changes a share by 10 to 60% of itself, and typically moves a centre by 0.1 eV, or by 0.3 for an early metal's d and 0.7 for a metal's p."}, "notes": ["Our DFT code projects the states on free atoms' orbitals, made orthogonal by Löwdin's method, and our own script averages over energy, so counts and shares are approximate.", "A shell's centre is the mean energy of the middle 80% of its filled states, over all its element's atoms, and its marks are the means around their 10% and 90% points. Its count includes its share of the bonds, so a formally empty shell has one too.", "Energies are from the Fermi level, and states are counted down to −17 eV. A shell may have gaps between its marks, so its centre is a mean and needn't be a level. Weight in a distant band can pull a mark far out, and the centre too.", "Densities of states are of both spins, and are converged to about 5%, except beside narrow peaks and in dips. Those at the Fermi level are averaged over about 0.1 eV, so beside a steep edge they take in its tail.", "The rest of the states lies in shells that aren't named, such as most elements' outer s, or in no orbital, as between the atoms. Most metals' empty p shells aren't projected on, so their neighbours' counts and shares take in part of that weight.", "The d shell of Sc is wide enough to take in part of the neighbours' states, so its weight in the filled states and at the Fermi level can be too high.", "These states are calculated without spin–orbit coupling, which would split In 5p."], "values": {"filled_shells": {"Sc 3d": {"electrons_per_atom": 2.1, "centre_eV": -2.07, "lower_mark_eV": -5.9, "upper_mark_eV": -0.3}, "In 5s": {"electrons_per_atom": 1.0, "centre_eV": -6.01, "lower_mark_eV": -9.8, "upper_mark_eV": -2.0}, "In 5p": {"electrons_per_atom": 2.0, "centre_eV": -4.03, "lower_mark_eV": -8.7, "upper_mark_eV": -0.9}, "Ga 4s": {"electrons_per_atom": 1.2, "centre_eV": -6.21, "lower_mark_eV": -9.7, "upper_mark_eV": -1.9}, "Ga 4p": {"electrons_per_atom": 2.1, "centre_eV": -3.54, "lower_mark_eV": -8.2, "upper_mark_eV": -0.9}}, "states_at_the_fermi_level_per_eV_per_atom": 0.38, "mean_states_per_eV_per_atom_in_ranges_from_the_fermi_level": {"−1.5 to 0 eV": 0.4, "−0.3 to 0 eV": 0.43, "0 to 0.3 eV": 0.38, "0 to 1.5 eV": 0.44}, "shares_at_the_fermi_level_percent": {"Sc 3d": 35, "Ga 4p": 29, "Ga 4s": 14, "In 5p": 12, "In 5s": 5, "the rest": 4}, "states_at_the_fermi_level_per_eV_per_atom_of_its_element": {"Sc 3d": 0.53, "In 5s": 0.072, "In 5p": 0.19, "Ga 4s": 0.11, "Ga 4p": 0.22}}, "structure": {"cell": {"a": 4.282, "c": 4.122}, "sites": [["Sc", "1a", 0, 0, 0], ["In", "1c", 0.5, 0.5, 0], ["Ga", "2e", 0, 0.5, 0.5]], "relaxed_in": "r²SCAN", "starting_structure": "a calculated one from the Alexandria database"}, "ground_state": {"method": "r²SCAN", "program": "our DFT code", "energy_above_hull_meV_per_atom": 38, "magnetic_order": "none"}, "notes_on_the_results": {"notes": ["Within 1.5 eV of the Fermi level the density of states, per eV and atom and averaged over about 0.1 eV, is highest (0.59) at the upper end of that range. Within 1.5 eV of the Fermi level it is lowest (0.30) at −0.65 eV."]}, "run_times": {"this_property": ["Our DFT code, r²SCAN single point with density of states (4 atoms, 576 k-points, 3,600-point k-mesh for the density of states): 13 s on 4 vCPUs (AMD EPYC)."]}}